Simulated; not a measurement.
{"formula": "ZrTiAuIn", "space_group": "P4mm", "property": "optical response and colour of a metal", "method": {"name": "r²SCAN", "program": "dft", "known_error": "In our tests on 21 metals, its reflectance near 633 nm missed the measured one by 4 percentage points in the median, but by 19 to 28 in copper, TiN and AuAl₂, and in an earlier test by 38 in VN."}, "notes": ["The spectrum is that of independent particles, without local fields or spin–orbit coupling. The free electrons' damping isn't calculated, but taken as 0.1 eV. The transitions between bands are smeared by 0.1 eV, and their lifetimes, which would smooth peaks and dips, are left out.", "A reflectance is a flat surface's at normal incidence, and the colour is that of its mirror reflection in daylight. They and ε are means over polarisations. The film is free-standing and has that mean ε, and the sunlight is AM1.5G. The sphere is far smaller than the wavelength, and a value for a range is a mean over photon energy.", "r²SCAN puts the filled d bands of Au too high, so any transitions from them begin too low, in a true metal by some tenths of an eV. These are the figures of the magnetic order that is given, and can change much with that order. The plasma energy and colour can be far off if the moments are false.", "The lowest plasmon is taken as the first energy at which ε₁ rises through zero with an ε₂ under 2, or under 5 if that zero is sharp. The strongest peak of energy loss can lie far higher. Over 8 eV ε₁ often grazes zero, so the plasmon can be many eV wide, and another zero could have counted. Its energy hasn't been tested against measurement.", "The remaining notes are on the crystal's structure and ground state.", "r²SCAN can give a metal moments that are too large, or that the real one lacks, and can choose the wrong order."], "caution": "The crystal's structure or ground state is in some doubt; see the notes after the results.", "structure": {"cell": {"a": 3.051, "c": 8.322}, "sites": [["Zr", "1a", 0, 0, 0], ["Ti", "1a", 0, 0, 0.4694], ["Au", "1b", 0.5, 0.5, 0.2496], ["In", "1b", 0.5, 0.5, 0.7245]], "relaxed_in": "r²SCAN", "starting_structure": "a calculated one from the Alexandria database"}, "values": {"unscreened_plasma_energy_of_free_electrons_eV": 4.34, "least_unscreened_plasma_energy_over_polarisations_eV": 3.2, "polarisation_of_plasmon_and_onset": "across c", "lowest_plasmon_eV": 13.04, "interband_onset_eV": null, "reflectance_percent": {"450 nm": 43, "550 nm": 49, "633 nm": 49, "650 nm": 49}, "permittivity_at_633_nm": {"ε1": 0.51, "ε2": 15}, "interband_ε2": {"0.5 eV": 54, "0.75 eV": 39, "1 eV": 34, "1.25 eV": 25, "1.5 eV": 18, "2 eV": 15, "3 eV": 14, "5 eV": 13}, "colour_CIELAB": {"L*": 75, "a*": -1, "b*": 5, "C*": 5}, "sunlight_absorbed_by_an_opaque_piece_percent": 44, "daylight_through_a_10_nm_film_percent": 30, "width_of_hyperbolic_range_eV": 0.0, "absorption_of_a_small_sphere_in_water_um2_per_um3": {"400 to 700 nm": 17, "700 to 1350 nm": 6.4}, "mean_interband_ε2_from_800_to_2500_nm": 32}, "ground_state": {"method": "r²SCAN", "program": "dft", "energy_above_hull_meV_per_atom": 99, "magnetic_order": "ferromagnetic", "kind_of_order_is_decided_in_this_method": false}, "notes_on_the_results": {"notes": ["The free electrons' plasma energy is 4.34 eV (4.8 across c and 3.2 along c). The plasmon is given for light polarised across c, where the crystal conducts best. That polarisation's ε₁ first rises through zero at 1.93 eV, but with an ε₂ of 16 that is too damped to count as a plasmon. The lowest zero that is sharp, or has little loss, is the plasmon at 13.04 eV.", "Up to 8 eV, the mean ε₂ of the transitions between bands has a local peak of 13 at 5.0 eV. For light polarised across c, the ε₂ of the transitions between bands is already over 1 at 0.3 eV, the lowest energy that is looked at, so no onset is given. A clear window, in which it stays under 1 just above the plasmon, is looked for only where the plasmon lies under 5 eV.", "The absorption of a small sphere of it in water has no strong, clear peak between 0.5 and 5 eV, but rises to 39 μm² per μm³ by 5 eV. The sphere's plasmon needs ε₁ near −3.5 and a small ε₂.", "From 4.97 eV to 5.99 eV, ε₁ is negative for one polarisation and positive for another, and that is the widest of several such stretches. But to count as hyperbolic it has to be larger in size than ε₂ in both, and no such range is 0.05 eV wide. Within that stretch it comes nearest at 5.60 eV, where ε is −5.1 + 11i across c and 4.4 + 9.4i along c.", "The remaining notes are on the crystal's structure and ground state.", "The magnetic order is undecided, since the lowest states are too close to rank with confidence."]}, "run_times": {"this_property": ["r²SCAN single point with independent-particle optics (4 atoms, 3,072 k-points, 1,536-point k-mesh for the optics, 64 bands, k·p interpolation between the k-points, spin-polarised): 4.6 min on 4 vCPUs (Intel Xeon)."]}}